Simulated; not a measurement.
{"formula": "YFe2GeC", "space_group": "Cmcm", "property": "a calculation that gave no result", "of": {"calculation": "magnetocrystalline anisotropy", "settings": {"functional": "r2SCAN", "self-consistent": false}}, "method": {"name": "magnetocrystalline anisotropy, for the crystal as relaxed in r²SCAN", "program": "dft"}, "notes": ["The remaining notes are on the crystal's structure and ground state.", "r²SCAN puts the magnetic metals Cr, Fe and Co too low in energy beside many of their compounds, so one that has been made can seem unstable, most of all where that element is among its competing phases.", "r²SCAN can give a metal moments that are too large, or that the real one lacks, and can choose the wrong order."], "structure": {"cell": {"a": 3.629, "b": 10.86, "c": 7.202}, "sites": [["Y", "4c", 0, 0.4609, 0.25], ["Fe", "8f", 0, 0.1637, 0.0523], ["Ge", "4c", 0, 0.7349, 0.25], ["C", "4a", 0, 0, 0]], "relaxed_in": "r²SCAN", "starting_structure": "a calculated one from the Alexandria database"}, "ground_state": {"method": "r²SCAN", "program": "dft", "energy_above_hull_meV_per_atom": 33, "magnetic_order": "antiferromagnetic"}, "notes_on_the_results": {"notes": ["The anisotropy is not settled, since the spins' response to spin–orbit coupling comes out unstable. An unstable response may be the method's fault, or the calculated collinear order may be no minimum."]}, "run_times": {"this_calculation": ["r²SCAN single point with force-theorem magnetic anisotropy, stopped by an error, 3 runs (20 atoms, 162 k-points, spin-polarised): 97 s to 3.5 min each on 16 vCPUs (AMD EPYC), summing to 7.2 min."]}}